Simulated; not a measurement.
{"formula": "Na3NiCo3O8", "space_group": "R-3m", "property": "relaxed structure and formation energy", "method": {"name": "r²SCAN+U (U = 2.4 eV on Ni and 2.3 eV on Co)", "program": "dft", "known_error": "On oxides and halides with a U in our tests, it missed measured formation enthalpies by 0.03 eV per atom and volumes by 1% on average. Its competing phases and elements may have used any of our builds. Put on one zero, their energies agreed within 0.13 meV per atom in nine of ten, but about one magnetic run in fifty ended in another state."}, "notes": ["A learned potential took the relaxation's first steps, and DFT finished it. No distortion of lower symmetry was looked for, except any that an order of spins or orbitals brings, so the crystal may be unstable against one.", "The hull is built from a list of measured and predicted phases of these elements, in the same method. Most of those were relaxed by a learned potential and then loosely by DFT, which in a few left the potential's cell as it was.", "The energies of the metals with a U, and of O₂, F₂ and Cl₂, each have a shift that is fitted to measured formation enthalpies.", "A label such as O1 counts that element's sites, in the structure's order.", "The formation energy is relative to bcc Na, Ni's fitted energy, Co's fitted energy and O₂'s fitted energy.", "Our list of phases has no other structure of this formula, so none was compared.", "In a compound of low-spin Fe, Co or Ni without moments, the gap in r²SCAN+U can be too wide as well as too narrow."], "values": {"formation_energy_eV_per_atom": -1.421, "energy_above_hull_meV_per_atom": 0, "band_gap_eV": 1.47, "gap_is_direct": false, "least_direct_gap_eV": 1.49, "density_g_per_cm3": 4.87, "volume_Å3_per_atom": 9.83, "magnetic_order": "none", "dimensions_of_bonding": 3, "is_polar": false, "nearest_neighbours_Å": {"Ni–O": 1.88, "Co–O": 1.92, "Na–O": 2.32}, "neighbours": {"Na": "6 O (2 at 2.32 and 4 at 2.33 Å)", "Ni": "6 O at 1.88 Å [NiO₆ octahedron, angles 85 to 95°]", "Co": "6 O at 1.92 Å [CoO₆ octahedron, angles 83 to 97°]", "O1": "3 Co at 1.92 Å and 3 Na at 2.32 Å", "O2": "1 Ni at 1.88 Å, 2 Co at 1.92 Å and 2 Na at 2.33 Å"}, "shortest_distances_of_other_pairs_Å": {"Na–Na": 2.83, "Ni–Co": 2.83, "Co–Co": 2.83, "Na–Ni": 3.12, "Na–Co": 3.12}, "lowest_mixture_of_other_formulas": [{"formula": "Na3Co4O8", "space_group": "Fmm2", "share_of_atoms": 0.5, "formation_energy_eV_per_atom": -1.446, "structure_is_from": "the Materials Project"}, {"formula": "Na2Ni2CoO6", "space_group": "C2", "share_of_atoms": 0.367, "formation_energy_eV_per_atom": -1.298, "structure_is_from": "Alexandria"}, {"formula": "NaCoO2", "space_group": "R-3m", "share_of_atoms": 0.133, "formation_energy_eV_per_atom": -1.532, "structure_is_from": "the Materials Project"}], "energy_above_that_mixture_meV_per_atom": -18}, "structure": {"cell": {"a": 5.668, "c": 15.905}, "sites": [["Na", "9d", 0.5, 0, 0.5], ["Ni", "3a", 0, 0, 0], ["Co", "9e", 0.5, 0, 0], ["O", "6c", 0, 0, 0.2701], ["O", "18h", 0.1637, 0.8363, 0.0615]], "relaxed_in": "r²SCAN+U (U = 2.4 eV on Ni and 2.3 eV on Co)", "before_relaxation": {"source": "a calculated one, made by putting other elements into a structure from the Materials Project or the Crystallography Open Database and relaxing it with the learned potential PET-OMat", "space_group": "R-3m", "cell": {"a": 5.7, "c": 16.212}, "sites": [["Na", "9d", 0.5, 0, 0.5], ["Ni", "3a", 0, 0, 0], ["Co", "9e", 0.5, 0, 0], ["O", "6c", 0, 0, 0.2712], ["O", "18h", 0.1621, 0.8379, 0.0608]]}}, "notes_on_the_results": {"notes": ["Through its 6 O, Na shares edges with 4 Na, 2 Ni and 4 Co, and corners with 6 Co. Through its 6 O, Ni shares edges with 6 Na and 6 Co. Through its 6 O, Co shares edges with 4 Na, 2 Ni and 4 Co, and corners with 6 Na.", "No lower state came from starting with parallel or opposed spins.", "Occupations of the d shells' natural orbitals, out of 1 for each spin, with U = 2.3 eV on Co and 2.4 eV on Ni: Ni, 1.00 × 3, 0.54 × 2 in both spins; Co, 0.99 × 2, 0.98, 0.33 × 2 in both spins.", "A run that starts from free atoms' orbitals, with high parallel spins, ends instead in another insulating state with moments of 3.0 μB. That lies 218 meV per atom above the lowest state that a search of the orbitals finds, with both on a starting guess that a learned potential had relaxed and DFT hadn't.", "The band gap is indirect, from a point near k = (0.02, 0.32, 1.35) to the zone-boundary point k = (0, 0.5, 1). At their nearest, the two edges' k-points lie 0.26 Å⁻¹ apart. The least direct gap lies at the zone-boundary point k = (0, 0.5, 1). Here k is in the reciprocal axes of the conventional cell."]}, "run_times": {"relaxation_and_ground_state": ["The learned potential PET-OMat, first guess at the structure, which DFT may not use (15 atoms): 7 s on 4 vCPUs (Intel Xeon).", "r²SCAN+U single point, 8 runs (15 atoms): from 5 s (4×4×4 k-mesh, light settings) to 91 s (4×4×4 k-mesh, spin-polarised) on 4 vCPUs (Intel Xeon), summing to 5.7 min.", "r²SCAN+U single point, 4 runs (spin-polarised, light settings): from 53 s (15 atoms, 196 k-points) to 2.8 min (30 atoms, 98 k-points) on 16 vCPUs, summing to 7.2 min.", "r²SCAN+U search for the lowest filling of the orbitals, 2 runs (15 atoms, 16 k-points, spin-polarised, light settings): 5.6 to 8.4 min each on 4 vCPUs (Intel Xeon).", "r²SCAN+U relaxation (15 atoms, 4×4×4 k-mesh, 6 steps): 16 s on 4 vCPUs (Intel Xeon).", "r²SCAN+U single point, 4 runs (15 atoms, spin-polarised): from 2.6 min to 9.0 min (both of those: 4×4×4 k-mesh) on 4 vCPUs (Intel Xeon), summing to 18 min.", "r²SCAN+U single point with band energies (15 atoms, 320 k-points, bands at 61 k-points): 5 s on 16 vCPUs (Intel Xeon).", "r²SCAN+U single point with band energies, 2 runs (15 atoms, 320 k-points): 11 s (bands at 19 k-points) and 12 s (bands at 25 k-points) on 4 vCPUs (Intel Xeon).", "Together these used 4.5 vCPU-hours."]}}